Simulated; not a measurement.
{"formula": "Fr2TlInCl6", "space_group": "Fm-3m", "property": "refractive index and optical absorption", "method": {"name": "r²SCAN+rVV10 by independent particles, moved to HSE06's gap, without excitons, local fields, phonons or spin–orbit coupling", "program": "dft", "known_error": "In our tests on 54 crystals with direct gaps over 1.2 eV, it missed the refractive index measured below the gap by 3% on average, while Abbe numbers were about a quarter too high, and absorption near the edge was often only half the measured."}, "notes": ["The onsets share the error of HSE06's gap. In our tests on 31 oxides and halides of Zn, Cd, Ga, In, Ge, Sn or Sb, HSE06's gap was nearly always narrower than the measured one, by 0.55 eV on average.", "In our tests on five halides of Tl or Pb, HSE06's gap with the coupling was 0.4 to 1.0 eV narrower than the measured one.", "Coordinates of k are in the reciprocal axes of the conventional cell.", "The remaining notes are on the crystal's structure and ground state.", "Nearly all the compounds of Fr from which the hull is built are copies of like elements' compounds, so a missing competing phase is likelier than usual.", "Without spin–orbit coupling, the gap in r²SCAN+rVV10 of a halide of Tl or Pb is typically about 10% too narrow."], "caution": "Some of these results are doubtful; see the notes after them.", "structure": {"cell": {"a": 11.016}, "sites": [["Fr", "8c", 0.25, 0.25, 0.25], ["Tl", "4a", 0, 0, 0], ["In", "4b", 0.5, 0.5, 0.5], ["Cl", "24e", 0.2714, 0, 0]], "relaxed_in": "r²SCAN+rVV10", "starting_structure": "a guess, made by putting other elements into another crystal's structure, with its cell estimated from like compounds, by learned potentials and a fit to DFT's volumes"}, "values": {"refractive_index_at_long_wavelengths": 1.83, "electronic_permittivity": 3.37, "refractive_index_at_589_nm": 1.89, "abbe_number": 20, "onset_of_direct_absorption_at_1_per_μm_eV": 4.0, "onset_above_band_gap_eV": 0.72, "onset_of_direct_absorption_at_10_per_μm_eV": 4.0, "direct_absorption_at_589_nm_per_μm": 0, "efficiency_of_an_ideal_solar_cell_0.5_μm_thick_by_direct_absorption_percent": 0.0}, "ground_state": {"method": "r²SCAN+rVV10", "program": "dft", "energy_above_hull_meV_per_atom": 1, "magnetic_order": "none"}, "notes_on_the_results": {"notes": ["Every transition is moved up by 0.52 eV, which makes the least direct gap 4.00 eV, as in HSE06. The band gap in HSE06 is 3.28 eV, and without phonons nothing is absorbed between the two.", "The transition across r²SCAN+rVV10's least direct gap, at a point near k = (0.71, 0.54, 0.25), is allowed: its Kane energy 2|p|²/m is 2.69 eV, as a mean over polarisations.", "Up to 11 eV, the mean ε₂, smoothed by 0.1 eV, has peaks of 3.5 at 4.1 eV, 2.9 at 6.1 eV, 3.5 at 7.4 eV and 5.0 at 9.7 eV.", "Spin–orbit coupling, which is left out, narrows the least direct gap by 0.09 eV, and may move the onsets by as much."]}, "run_times": {"this_property": ["HSE06 single point with band energies (10 atoms, 3×3×3 k-mesh, bands at 4 k-points): 9 s on 16 vCPUs (AMD EPYC).", "r²SCAN+rVV10 single point with independent-particle optics, 2 runs (10 atoms, 4×4×4 k-mesh): 45 s (1 k-point for the optics, 24 empty bands) and 4.2 min (58 empty bands, k·p interpolation between the k-points) on 4 vCPUs (Intel Xeon).", "Together these used 22 vCPU-minutes."]}}